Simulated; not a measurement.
{"formula": "Ba2VO4", "space_group": "P2_1/c", "property": "surface energy and band edges", "of": {"face": "(0 1 1)", "termination": "O, with BaO at 0.21 Å beneath it as cut"}, "method": {"name": "r²SCAN+U (U = 1 eV on V) on a slab", "program": "dft"}, "notes": ["The cut breaks 20.3 Ba–O (2.72 to 3.03 Å) bonds per nm², for the two new faces together.", "In the slab, the orbitals that have a U started from the crystal's own filling. The free atoms were slightly shaken. The outer ions' other fillings weren't searched, and one may lie lower.", "The slab is bare and stoichiometric. A learned potential (PET-OMat) chose its cut and starting positions, from which r²SCAN+U relaxed it, with its middle held.", "The remaining notes are on the crystal's structure and ground state.", "r²SCAN+U can choose the wrong magnetic order, or give one to a crystal that really has none.", "A U can give moments to a compound with one d electron that really has none, as it does the metal SrVO₃, and VO₂, whose ions really pair."], "caution": "Some of these results are doubtful; see the notes after them.", "values": {"surface_energy_J_per_m2": null, "ionisation_energy_eV": null, "electron_affinity_eV": null}, "structure": {"cell": {"a": 6.128, "b": 7.69, "c": 11.645, "beta": 117.86}, "sites": [["Ba", "4e", 0.0266, 0.0043, 0.3029], ["Ba", "4e", 0.3154, 0.6564, 0.575], ["V", "4e", 0.3401, 0.2193, 0.5816], ["O", "4e", 0.142, 0.178, 0.1352], ["O", "4e", 0.2468, 0.174, 0.9268], ["O", "4e", 0.2904, 0.5078, 0.0824], ["O", "4e", 0.3357, 0.7405, 0.3313]], "relaxed_in": "r²SCAN+U (U = 1 eV on V)", "starting_structure": "a calculated one from the Materials Project", "slab": {"atoms": 56, "thickness_A": 12.3, "surface_cell": {"a": 6.13, "b": 12.87, "gamma": 93.1}}}, "ground_state": {"method": "r²SCAN+U", "program": "dft", "energy_above_hull_meV_per_atom": 0, "magnetic_order": "ferromagnetic", "kind_of_order_is_decided_in_this_method": false}, "notes_on_the_results": {"notes": ["The slab, or the cell that it's set against, may not have kept the crystal's state of spins and orbitals, since the slab has under a quarter of that cell's gap. So its figures are unreliable, and none is given as a value.", "The remaining notes are on the crystal's structure and ground state.", "The lowest calculated mixture of competing phases rests on the fitted energy of V, with which that metal's compounds are usually off by 0.1 eV for each of its atoms, and seldom by over 0.3. Alloys and other metal-rich compounds of V are left out in r²SCAN+U, and one of them might lower the mixture.", "The magnetic order is undecided, since the lowest states are too close to rank with confidence.", "The gap depends on the order: in r²SCAN+U and on the same k-points, another state, with opposed spins and no net moment, has a gap that is 0.11 eV wider."], "on_the_method": {"known_error": "None applies, since it gives no value."}}, "run_times": {"this_property": ["The learned potential PET-OMat, first guess at the structure, which DFT may not use (28 atoms): 10 s on 4 vCPUs (Intel Xeon).", "The learned potential PET-OMat, screening and relaxations of candidate slabs, 4 runs: from 1.8 min (at most 96 atoms, 1 face) to 7.1 min (at most 96 atoms, 12 faces) on 16 vCPUs, summing to 16 min.", "r²SCAN+U relaxation in a fixed cell, 9 runs (spin-polarised): from 4.2 min (28 atoms, 32 k-points, 5 steps) to 62 min (84 atoms, 12 k-points, cell with vacuum, 7 steps) on 16 vCPUs (AMD EPYC), summing to 2.7 h.", "r²SCAN+U relaxation in a fixed cell (84 atoms, 12 k-points, spin-polarised, cell with vacuum, 7 steps): 37 min on 32 vCPUs (AMD EPYC).", "r²SCAN+U single point, 12 runs (spin-polarised): from 31 s (28 atoms, 36 k-points) to 21 min (84 atoms, 15 k-points, cell with vacuum) on 16 vCPUs (AMD EPYC), summing to 56 min.", "r²SCAN+U single point (84 atoms, 20 k-points, spin-polarised, cell with vacuum): 9.6 min on 32 vCPUs (AMD EPYC).", "r²SCAN+U single point with band energies, 2 runs (84 atoms, spin-polarised, cell with vacuum): 21 min (15 k-points, bands at 17 k-points) and 24 min (20 k-points, bands at 20 k-points) on 32 vCPUs (Intel Xeon).", "r²SCAN+U single point with band energies (28 atoms, 18 k-points, bands at 1 k-point, spin-polarised): 25 s on 16 vCPUs (AMD EPYC).", "HSE06 single point with band energies (28 atoms, 18 k-points, bands at 3 k-points, spin-polarised): 6.2 min on 16 vCPUs (AMD EPYC).", "HSE06 single point, unfinished, 2 runs (56 atoms, spin-polarised, cell with vacuum): 10 h (9 k-points) and 10 h (6 k-points) on 16 vCPUs (AMD EPYC).", "Together these used 432 vCPU-hours.", "These runs were for 3 cuts of its faces together."]}}